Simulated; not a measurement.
{"formula": "Zr2Ta3Si4", "space_group": "P2_1/c", "property": "orbital make-up of the electronic states", "method": {"name": "r²SCAN, with Löwdin's projections of the states", "program": "our DFT code", "known_error": "In our tests on 61 crystals, our DFT code and VASP agreed within 0.05 eV on a centre and 1 point on a share nine times in ten, but another choice of orbitals often changes a share by 10 to 60% of itself, and typically moves a centre by 0.1 eV, or by 0.3 for an early metal's d and 0.7 for a metal's p."}, "notes": ["Our DFT code projects the states on free atoms' orbitals, made orthogonal by Löwdin's method, and our own script averages over energy, so counts and shares are approximate.", "A shell's centre is the mean energy of the middle 80% of its filled states, over all its element's atoms, and its marks are the means around their 10% and 90% points. Its count includes its share of the bonds, so a formally empty shell has one too.", "Energies are from the Fermi level, and states are counted down to −17 eV. A shell may have gaps between its marks, so its centre is a mean and needn't be a level. Weight in a distant band can pull a mark far out, and the centre too.", "Densities of states are of both spins, and are converged to about 5%, except beside narrow peaks and in dips. Those at the Fermi level are averaged over about 0.1 eV, so beside a steep edge they take in its tail.", "The rest of the states lies in shells that aren't named, such as most elements' outer s, or in no orbital, as between the atoms. Most metals' empty p shells aren't projected on, so their neighbours' counts and shares take in part of that weight.", "These states are calculated without spin–orbit coupling, which would split Ta 5d."], "values": {"filled_shells": {"Zr 4d": {"electrons_per_atom": 3.2, "centre_eV": -2.81, "lower_mark_eV": -6.8, "upper_mark_eV": -0.9}, "Ta 5d": {"electrons_per_atom": 4.3, "centre_eV": -3.05, "lower_mark_eV": -6.8, "upper_mark_eV": -1.0}, "Si 3p": {"electrons_per_atom": 2.9, "centre_eV": -4.12, "lower_mark_eV": -7.2, "upper_mark_eV": -2.2}}, "states_at_the_fermi_level_per_eV_per_atom": 0.3, "mean_states_per_eV_per_atom_in_ranges_from_the_fermi_level": {"−1.5 to 0 eV": 0.32, "−0.3 to 0 eV": 0.3, "0 to 0.3 eV": 0.37, "0 to 1.5 eV": 0.57}, "shares_at_the_fermi_level_percent": {"Ta 5d": 51, "Zr 4d": 31, "Si 3p": 11, "the rest": 8}, "states_at_the_fermi_level_per_eV_per_atom_of_its_element": {"Zr 4d": 0.41, "Ta 5d": 0.45, "Si 3p": 0.075}}, "structure": {"cell": {"a": 6.853, "b": 6.851, "c": 6.703, "beta": 109.27}, "sites": [["Zr", "4e", 0.3115, 0.1708, 0.4386], ["Ta", "2a", 0, 0, 0], ["Ta", "4e", 0.2481, 0.6767, 0.2537], ["Si", "4e", 0.0093, 0.1258, 0.629], ["Si", "4e", 0.4236, 0.5348, 0.6433]], "relaxed_in": "r²SCAN", "starting_structure": "a calculated one from the Alexandria database"}, "ground_state": {"method": "r²SCAN", "program": "our DFT code", "energy_above_hull_meV_per_atom": 0, "magnetic_order": "none"}, "notes_on_the_results": {"notes": ["Within 1.5 eV of the Fermi level the density of states, per eV and atom and averaged over about 0.1 eV, is highest (0.80) at the upper end of that range. Within 1.5 eV of the Fermi level it is lowest (0.13) at −0.45 eV."]}, "run_times": {"this_property": ["Our DFT code, r²SCAN single point with density of states (18 atoms, 180 k-points, 1,100-point k-mesh for the density of states): 64 s on 16 vCPUs (AMD EPYC)."]}}